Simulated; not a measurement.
{"material": "amorphous Hf₀.₇Ti₀.₃O₂ on Si₃Ge", "family": "amorphous insulators on silicon, germanium and other cubic channels", "design": {"channel": "Si3Ge", "host": "Hf", "guest": "Ti", "share": 0.3, "nitrogen": 0}, "what": "one periodic stack of amorphous Hf₀.₇Ti₀.₃O₂ and Si₃Ge(001), with two interfaces", "formula": "Hf26Ti11Ge24O90Si64", "method": "A stack is periodic, with two abrupt interfaces on Si₃Ge(001), and has no native oxide, interlayer, hydrogen or fixed charge. The insulator has just enough extra anions to take the electrons of the faces' cut bonds. The channel is an unstrained, ordered cell of eight atoms, and not a random alloy. The insulator was melted and quenched between the faces by the learned potential PET-MAD, with every mass set to 25 u, under restraints that keep the channel whole, its back bonds free of anions, the anions apart and the film unpolarised. Then r²SCAN relaxed it for up to about eight steps at one k-point, with the channel's inner planes held, and lined up the two sides by the potentials at their atoms. The insulator's edges are medians over 6 cells of the glass alone, which PET-MAD quenched and r²SCAN relaxed. They are from PBE0 with 1/ε∞ of exact exchange, in one snapshot of PET-MAD's zero-point and 300 K vibrations. The channel's edges are HSE06's at r²SCAN's lattice, with the valence edge raised as spin–orbit coupling raises r²SCAN's. The code is our DFT code, but for the channel's lattice and spin–orbit shift and the glass's ε∞, which are VASP's.", "check_against_measurements": {"summary": "This method failed its check, against internal photoemission from one group on 12 channels and photoemission from seven groups on silicon. Between channels, a change in the insulator's conduction edge over the channel's valence edge was 0.68 eV off (root mean square), where 0.5 was allowed and predicting no change gives 0.70. A change of insulator was 0.69 eV off for electrons, against 0.64, and 0.87 for holes, against 0.92. Without silica, both were about twice as far off as predicting no change. Against internal photoemission, the conduction edges of insulators other than silica lay 0.5 eV too low on silicon, on average, and 0.5 eV too high on germanium. Barriers for holes were 0.7 eV too high on average, and Al₂O₃'s and HfO₂'s on silicon 0.9 to 2.3 eV too high. Nine of the alloy channels weren't compared, SiGe among them. The channel's gap, which the barrier for electrons subtracts, is unchecked, as are the density, the permittivity and the bonds.", "properties": {}}, "caveats": ["The potential feels no long-range field, and it sets where the ions near the interface end up, and so the interface's dipole. Melting eight pairs again in r²SCAN moved their mean barriers by up to 0.7 eV, and the standard errors leave that out.", "A stack has a gap if r²SCAN gives it over 0.3 eV at its one k-point. The others are averaged in, and the mean is unsound if they are the majority.", "By our own rule, a cell is partly crystallised if its cations' strongest Bragg peak is over half a perfect crystal's. Glassy ones have 0.15 to 0.4 of it, and some lie between.", "The hybrid's gaps of these glasses can miss those of real films by about 2 eV either way. Silica's is 9.9 eV against a measured 8.9 (Afanas'ev and Stesmans, 2000)."], "against_photoemission": "This very pair wasn't compared. In the check's HfO₂ on Si, the insulator's conduction edge over the channel's valence edge is 0.65 eV below the median of 3 series of measurements (whose values span 0.1 eV), and the barrier for holes is 1.12 eV above the median of 6 series of measurements (whose values span 0.6 eV). In the check's Hf₀.₇Si₀.₃O₂ on Si, the insulator's conduction edge over the channel's valence edge is 0.37 eV below the median of 2 series of measurements (whose values span 0.5 eV), and the barrier for holes is 1.20 eV above the median of 2 series of measurements (whose values span 0.6 eV). In the check's Hf₀.₉Si₀.₁O₂ on Si, the insulator's conduction edge over the channel's valence edge is 0.25 eV below one group's measured value, and the barrier for holes is 0.63 eV above one group's measured value. This design may miss by another amount.", "this_stack": {"electron_barrier_ev": 1.494, "hole_barrier_ev": 2.883, "r2scan_gap_at_one_k_point_ev": 0.874}, "mean_of_all_stacks": {"electron_barrier_ev": 0.998, "hole_barrier_ev": 3.378, "percent_with_a_gap": 80.0}, "partly_crystallised": false, "strongest_bragg_peak_of_the_cations": 0.306, "mean_atom_of_the_channel_faces": {"bonds_to_insulator_anions": 2.0, "bonds_to_insulator_cations": 0.0, "bonds_along_the_face": 0.0, "share_with_under_four_bonds": 0.062}, "largest_force_left_ev_angstrom": 0.058, "quench_ps": 13.8, "structure_from_learned_potential": {"lattice_angstrom": [[10.99, 0.0, 0.0], [0.0, 10.99, 0.0], [0.0, 0.0, 30.712]], "sites_fractional": [["Si", 0.0261, 0.0339, 0.4503], ["Si", 0.2335, 0.2391, 0.4421], ["Si", 0.0113, 0.5223, 0.448], ["Si", 0.2231, 0.7183, 0.4512], ["Si", 0.5268, 0.0163, 0.4436], ["Si", 0.7304, 0.2207, 0.4488], ["Si", 0.52, 0.5369, 0.45], ["Si", 0.734, 0.7581, 0.4486], ["Ge", 0.117, 0.3799, 0.4022], ["Si", 0.3797, 0.1276, 0.4032], ["Ge", 0.1217, 0.8732, 0.4087], ["Si", 0.3729, 0.6287, 0.4034], ["Ge", 0.6238, 0.3764, 0.4089], ["Si", 0.8793, 0.1296, 0.4038], ["Ge", 0.6294, 0.8809, 0.3974], ["Si", 0.8735, 0.6366, 0.4062], ["Si", 0.9983, 0.2517, 0.3574], ["Ge", 0.2516, 0.9975, 0.3598], ["Si", 0.9985, 0.7537, 0.3596], ["Ge", 0.2515, 0.5004, 0.3577], ["Si", 0.5003, 0.2543, 0.3591], ["Ge", 0.7595, 0.0064, 0.356], ["Si", 0.4984, 0.7504, 0.3572], ["Ge", 0.7514, 0.5033, 0.3606], ["Si", 0.1236, 0.1264, 0.3131], ["Si", 0.3764, 0.3736, 0.3131], ["Si", 0.1236, 0.6264, 0.3131], ["Si", 0.3764, 0.8736, 0.3131], ["Si", 0.6236, 0.1264, 0.3131], ["Si", 0.8764, 0.3736, 0.3131], ["Si", 0.6236, 0.6264, 0.3131], ["Si", 0.8764, 0.8736, 0.3131], ["Si", 0.9986, 0.0014, 0.2694], ["Si", 0.2514, 0.2486, 0.2694], ["Si", 0.9986, 0.5014, 0.2694], ["Si", 0.2514, 0.7486, 0.2694], ["Si", 0.4986, 0.0014, 0.2694], ["Si", 0.7514, 0.2486, 0.2694], ["Si", 0.4986, 0.5014, 0.2694], ["Si", 0.7514, 0.7486, 0.2694], ["Ge", 0.1236, 0.3736, 0.2246], ["Si", 0.3764, 0.1264, 0.2246], ["Ge", 0.1236, 0.8736, 0.2246], ["Si", 0.3764, 0.6264, 0.2246], ["Ge", 0.6236, 0.3736, 0.2246], ["Si", 0.8764, 0.1264, 0.2246], ["Ge", 0.6236, 0.8736, 0.2246], ["Si", 0.8764, 0.6264, 0.2246], ["Si", 0.9986, 0.2486, 0.1789], ["Ge", 0.2514, 0.0014, 0.1789], ["Si", 0.9986, 0.7486, 0.1789], ["Ge", 0.2514, 0.5014, 0.1789], ["Si", 0.4986, 0.2486, 0.1789], ["Ge", 0.7514, 0.0014, 0.1789], ["Si", 0.4986, 0.7486, 0.1789], ["Ge", 0.7514, 0.5014, 0.1789], ["Si", 0.1236, 0.1264, 0.1342], ["Si", 0.3764, 0.3736, 0.1342], ["Si", 0.1236, 0.6264, 0.1342], ["Si", 0.3764, 0.8736, 0.1342], ["Si", 0.6236, 0.1264, 0.1342], ["Si", 0.8764, 0.3736, 0.1342], ["Si", 0.6236, 0.6264, 0.1342], ["Si", 0.8764, 0.8736, 0.1342], ["Si", 0.0002, 0.0007, 0.0899], ["Si", 0.2537, 0.2484, 0.0892], ["Si", 0.998, 0.5003, 0.0889], ["Si", 0.254, 0.7522, 0.0888], ["Si", 0.4984, 0.998, 0.0894], ["Si", 0.7524, 0.25, 0.0906], ["Si", 0.4921, 0.5041, 0.0911], ["Si", 0.7553, 0.7484, 0.0883], ["Ge", 0.1278, 0.376, 0.044], ["Si", 0.3668, 0.1125, 0.044], ["Ge", 0.1546, 0.9053, 0.0456], ["Si", 0.3845, 0.6356, 0.043], ["Ge", 0.6049, 0.3622, 0.0503], ["Si", 0.8844, 0.132, 0.0456], ["Ge", 0.6234, 0.8695, 0.0436], ["Si", 0.8799, 0.6252, 0.0418], ["Si", 0.0311, 0.2272, 0.9993], ["Ge", 0.2536, 0.0034, 0.9819], ["Si", 0.9885, 0.6607, 0.974], ["Ge", 0.2328, 0.5331, 0.0002], ["Si", 0.5154, 0.2209, 0.9994], ["Ge", 0.7357, 0.0231, 0.0028], ["Si", 0.5318, 0.7259, 0.9939], ["Ge", 0.722, 0.5027, 0.0091], ["Ti", 0.7585, 0.8458, 0.7483], ["O", 0.0984, 0.4345, 0.6461], ["O", 0.2423, 0.6033, 0.6634], ["Hf", 0.7413, 0.2686, 0.7435], ["O", 0.8276, 0.7239, 0.7841], ["O", 0.894, 0.5685, 0.6712], ["O", 0.6907, 0.5922, 0.8494], ["O", 0.4919, 0.9241, 0.4834], ["O", 0.9023, 0.4985, 0.8624], ["Ti", 0.3573, 0.1474, 0.6513], ["O", 0.8593, 0.2274, 0.7982], ["O", 0.7473, 0.6975, 0.7132], ["Ti", 0.8854, 0.8978, 0.913], ["Hf", 0.9582, 0.3867, 0.813], ["Ti", 0.0516, 0.339, 0.5915], ["Hf", 0.5857, 0.6959, 0.8927], ["O", 0.2485, 0.2628, 0.8917], ["O", 0.8428, 0.9176, 0.6996], ["O", 0.6072, 0.39, 0.7184], ["Hf", 0.525, 0.0356, 0.7808], ["Hf", 0.9911, 0.9882, 0.8306], ["O", 0.4612, 0.2862, 0.9567], ["Ti", 0.0124, 0.0758, 0.5547], ["O", 0.1469, 0.3941, 0.8128], ["O", 0.644, 0.1157, 0.7427], ["O", 0.0843, 0.9651, 0.7721], ["O", 0.7019, 0.4784, 0.5355], ["O", 0.6016, 0.8633, 0.7654], ["O", 0.2865, 0.3042, 0.4848], ["O", 0.6309, 0.619, 0.9822], ["O", 0.2929, 0.8498, 0.64], ["O", 0.4435, 0.4503, 0.6697], ["O", 0.3581, 0.122, 0.5914], ["Hf", 0.1692, 0.5446, 0.7694], ["O", 0.7968, 0.7639, 0.5998], ["O", 0.12, 0.6161, 0.4632], ["O", 0.8369, 0.0362, 0.8635], ["O", 0.4143, 0.3536, 0.8452], ["O", 0.7609, 0.8229, 0.4954], ["Hf", 0.3123, 0.2647, 0.5467], ["O", 0.3992, 0.6035, 0.6011], ["O", 0.9971, 0.2267, 0.6378], ["O", 0.1347, 0.1382, 0.9749], ["O", 0.5077, 0.5201, 0.8949], ["O", 0.9716, 0.8212, 0.8543], ["O", 0.7571, 0.2683, 0.6728], ["O", 0.3477, 0.0405, 0.6941], ["Hf", 0.8876, 0.5868, 0.7399], ["O", 0.9611, 0.7885, 0.95], ["Ti", 0.5379, 0.1482, 0.5781], ["Hf", 0.384, 0.3876, 0.9124], ["Hf", 0.8678, 0.3985, 0.9173], ["O", 0.6088, 0.6668, 0.4583], ["O", 0.0684, 0.6456, 0.7222], ["O", 0.0957, 0.9743, 0.5899], ["O", 0.1306, 0.6571, 0.9893], ["O", 0.4822, 0.1977, 0.5279], ["Ti", 0.0633, 0.6042, 0.6641], ["O", 0.6337, 0.1109, 0.4582], ["O", 0.7859, 0.268, 0.4934], ["O", 0.4676, 0.5457, 0.5009], ["O", 0.1734, 0.1986, 0.7445], ["Ti", 0.461, 0.4915, 0.7316], ["O", 0.2749, 0.668, 0.7935], ["O", 0.3652, 0.1359, 0.7865], ["Hf", 0.586, 0.441, 0.8362], ["O", 0.8513, 0.0167, 0.5825], ["O", 0.6341, 0.2956, 0.8003], ["Hf", 0.5439, 0.5302, 0.5654], ["O", 0.0315, 0.0043, 0.9022], ["Hf", 0.4727, 0.7541, 0.5011], ["Hf", 0.7338, 0.1784, 0.8445], ["O", 0.293, 0.7544, 0.496], ["O", 0.8141, 0.4427, 0.7688], ["O", 0.7633, 0.7769, 0.892], ["O", 0.053, 0.7475, 0.6355], ["O", 0.7502, 0.4077, 0.9649], ["O", 0.4989, 0.773, 0.9459], ["O", 0.3135, 0.4385, 0.7476], ["Hf", 0.402, 0.7128, 0.6547], ["O", 0.9448, 0.451, 0.5756], ["O", 0.9864, 0.0091, 0.5008], ["O", 0.5717, 0.7279, 0.5522], ["O", 0.5908, 0.0698, 0.8371], ["O", 0.9665, 0.2831, 0.8725], ["O", 0.7988, 0.9798, 0.9525], ["Hf", 0.2645, 0.2555, 0.8221], ["O", 0.6515, 0.5155, 0.6221], ["O", 0.9142, 0.2348, 0.5638], ["O", 0.5747, 0.7531, 0.6489], ["O", 0.4946, 0.7629, 0.8456], ["Hf", 0.2434, 0.0293, 0.7472], ["O", 0.0293, 0.4143, 0.7365], ["Ti", 0.8395, 0.3937, 0.5301], ["O", 0.6771, 0.2521, 0.593], ["Hf", 0.0784, 0.28, 0.6981], ["O", 0.9516, 0.5452, 0.945], ["O", 0.2542, 0.275, 0.6591], ["O", 0.6217, 0.128, 0.9843], ["Hf", 0.7324, 0.8777, 0.5586], ["O", 0.9756, 0.2752, 0.9527], ["O", 0.1305, 0.1275, 0.8383], ["Hf", 0.8623, 0.6725, 0.8451], ["Ti", 0.9575, 0.0064, 0.7277], ["O", 0.9297, 0.1678, 0.7183], ["O", 0.5144, 0.1913, 0.6472], ["O", 0.3724, 0.9077, 0.7715], ["Hf", 0.0869, 0.1763, 0.9038], ["O", 0.7146, 0.3317, 0.8799], ["O", 0.2094, 0.4031, 0.5735], ["O", 0.605, 0.9989, 0.5733], ["O", 0.1339, 0.1957, 0.5542], ["Hf", 0.2944, 0.4546, 0.6303], ["Hf", 0.7327, 0.6683, 0.648], ["Hf", 0.4385, 0.7373, 0.7847], ["O", 0.5194, 0.5477, 0.7866], ["Hf", 0.6017, 0.3541, 0.6523], ["O", 0.2748, 0.4858, 0.9475], ["Hf", 0.826, 0.1743, 0.6187], ["Ti", 0.1348, 0.8906, 0.6392], ["O", 0.436, 0.6602, 0.7193], ["O", 0.8605, 0.9632, 0.7787], ["O", 0.4441, 0.3763, 0.5846], ["O", 0.9991, 0.5775, 0.7979], ["O", 0.938, 0.4633, 0.488], ["O", 0.1364, 0.1321, 0.455], ["O", 0.1025, 0.9811, 0.6899]]}, "structure_after_r2scan": {"lattice_angstrom": [[10.99, 0.0, 0.0], [0.0, 10.99, 0.0], [0.0, 0.0, 30.712]], "sites_fractional": [["Si", 0.0266, 0.0316, 0.4498], ["Si", 0.2343, 0.2354, 0.4426], ["Si", 0.0115, 0.522, 0.4474], ["Si", 0.2242, 0.7156, 0.4511], ["Si", 0.5284, 0.0143, 0.4441], ["Si", 0.7311, 0.2181, 0.4491], ["Si", 0.5197, 0.5335, 0.4499], ["Si", 0.7332, 0.7537, 0.4484], ["Ge", 0.1177, 0.3774, 0.403], ["Si", 0.3807, 0.126, 0.4039], ["Ge", 0.1225, 0.8708, 0.4089], ["Si", 0.3738, 0.6265, 0.4035], ["Ge", 0.6244, 0.3739, 0.4095], ["Si", 0.8796, 0.1283, 0.4041], ["Ge", 0.6297, 0.8794, 0.3976], ["Si", 0.874, 0.6352, 0.406], ["Si", 0.9981, 0.2508, 0.3573], ["Ge", 0.2519, 0.9976, 0.3598], ["Si", 0.9985, 0.753, 0.3592], ["Ge", 0.2504, 0.4993, 0.3575], ["Si", 0.5001, 0.2529, 0.3591], ["Ge", 0.7596, 0.0063, 0.3557], ["Si", 0.4981, 0.7494, 0.3571], ["Ge", 0.751, 0.5022, 0.3604], ["Si", 0.1236, 0.1264, 0.3131], ["Si", 0.3764, 0.3736, 0.3131], ["Si", 0.1236, 0.6264, 0.3131], ["Si", 0.3764, 0.8736, 0.3131], ["Si", 0.6236, 0.1264, 0.3131], ["Si", 0.8764, 0.3736, 0.3131], ["Si", 0.6236, 0.6264, 0.3131], ["Si", 0.8764, 0.8736, 0.3131], ["Si", 0.9986, 0.0014, 0.2694], ["Si", 0.2514, 0.2486, 0.2694], ["Si", 0.9986, 0.5014, 0.2694], ["Si", 0.2514, 0.7486, 0.2694], ["Si", 0.4986, 0.0014, 0.2694], ["Si", 0.7514, 0.2486, 0.2694], ["Si", 0.4986, 0.5014, 0.2694], ["Si", 0.7514, 0.7486, 0.2694], ["Ge", 0.1236, 0.3736, 0.2246], ["Si", 0.3764, 0.1264, 0.2246], ["Ge", 0.1236, 0.8736, 0.2246], ["Si", 0.3764, 0.6264, 0.2246], ["Ge", 0.6236, 0.3736, 0.2246], ["Si", 0.8764, 0.1264, 0.2246], ["Ge", 0.6236, 0.8736, 0.2246], ["Si", 0.8764, 0.6264, 0.2246], ["Si", 0.9986, 0.2486, 0.1789], ["Ge", 0.2514, 0.0014, 0.1789], ["Si", 0.9986, 0.7486, 0.1789], ["Ge", 0.2514, 0.5014, 0.1789], ["Si", 0.4986, 0.2486, 0.1789], ["Ge", 0.7514, 0.0014, 0.1789], ["Si", 0.4986, 0.7486, 0.1789], ["Ge", 0.7514, 0.5014, 0.1789], ["Si", 0.1236, 0.1264, 0.1342], ["Si", 0.3764, 0.3736, 0.1342], ["Si", 0.1236, 0.6264, 0.1342], ["Si", 0.3764, 0.8736, 0.1342], ["Si", 0.6236, 0.1264, 0.1342], ["Si", 0.8764, 0.3736, 0.1342], ["Si", 0.6236, 0.6264, 0.1342], ["Si", 0.8764, 0.8736, 0.1342], ["Si", 0.9983, 0.0011, 0.0898], ["Si", 0.2524, 0.2481, 0.0896], ["Si", 0.9976, 0.4991, 0.0892], ["Si", 0.2549, 0.7504, 0.0888], ["Si", 0.4988, 0.9961, 0.0896], ["Si", 0.7511, 0.2499, 0.0908], ["Si", 0.4915, 0.503, 0.0913], ["Si", 0.7539, 0.7479, 0.0885], ["Ge", 0.1253, 0.3733, 0.0438], ["Si", 0.3645, 0.1108, 0.0457], ["Ge", 0.1581, 0.9088, 0.048], ["Si", 0.381, 0.6306, 0.0424], ["Ge", 0.6019, 0.3598, 0.0504], ["Si", 0.8793, 0.1296, 0.0448], ["Ge", 0.6212, 0.8667, 0.043], ["Si", 0.8752, 0.62, 0.0429], ["Si", 0.027, 0.2248, 0.0002], ["Ge", 0.2473, 0.0024, 0.984], ["Si", 0.9795, 0.656, 0.9755], ["Ge", 0.2276, 0.5291, 0.9998], ["Si", 0.5086, 0.2169, 0.0014], ["Ge", 0.7313, 0.0206, 0.0025], ["Si", 0.5291, 0.7204, 0.9948], ["Ge", 0.72, 0.4978, 0.0095], ["Ti", 0.7587, 0.8296, 0.7495], ["O", 0.1002, 0.4246, 0.647], ["O", 0.2446, 0.5937, 0.6645], ["Hf", 0.739, 0.255, 0.7439], ["O", 0.8253, 0.7079, 0.7859], ["O", 0.8962, 0.5585, 0.6717], ["O", 0.6892, 0.5744, 0.8528], ["O", 0.4938, 0.9206, 0.4838], ["O", 0.9041, 0.4841, 0.8625], ["Ti", 0.3564, 0.1359, 0.6534], ["O", 0.8579, 0.2131, 0.7976], ["O", 0.7464, 0.6822, 0.7144], ["Ti", 0.876, 0.8885, 0.9136], ["Hf", 0.9565, 0.3721, 0.8128], ["Ti", 0.0521, 0.3287, 0.5924], ["Hf", 0.5816, 0.6815, 0.895], ["O", 0.2401, 0.2518, 0.8926], ["O", 0.8445, 0.8991, 0.7007], ["O", 0.6054, 0.376, 0.7194], ["Hf", 0.5252, 0.0199, 0.7823], ["Hf", 0.9911, 0.9703, 0.8317], ["O", 0.4494, 0.2817, 0.9592], ["Ti", 0.0099, 0.0663, 0.5551], ["O", 0.1447, 0.3797, 0.8139], ["O", 0.6409, 0.1029, 0.7438], ["O", 0.0855, 0.9468, 0.773], ["O", 0.7035, 0.4719, 0.5365], ["O", 0.6026, 0.8491, 0.7676], ["O", 0.2872, 0.2969, 0.4863], ["O", 0.6305, 0.6158, 0.9826], ["O", 0.2958, 0.8415, 0.6403], ["O", 0.4449, 0.4402, 0.6706], ["O", 0.3551, 0.1126, 0.5934], ["Hf", 0.1692, 0.5301, 0.7707], ["O", 0.7965, 0.7538, 0.6003], ["O", 0.1215, 0.6134, 0.4634], ["O", 0.8347, 0.0191, 0.8624], ["O", 0.41, 0.3387, 0.8464], ["O", 0.7595, 0.8153, 0.4961], ["Hf", 0.3111, 0.2538, 0.5477], ["O", 0.4014, 0.5944, 0.6028], ["O", 0.9977, 0.2175, 0.6388], ["O", 0.1279, 0.1326, 0.9761], ["O", 0.5003, 0.5077, 0.8966], ["O", 0.9682, 0.8054, 0.8566], ["O", 0.7582, 0.2578, 0.6738], ["O", 0.3509, 0.0291, 0.6965], ["Hf", 0.8889, 0.574, 0.7405], ["O", 0.9501, 0.7868, 0.9536], ["Ti", 0.5353, 0.136, 0.5804], ["Hf", 0.3738, 0.3776, 0.9133], ["Hf", 0.8626, 0.3904, 0.9178], ["O", 0.6086, 0.6629, 0.4583], ["O", 0.0709, 0.6311, 0.7232], ["O", 0.0959, 0.9656, 0.5903], ["O", 0.1228, 0.6512, 0.9895], ["O", 0.4804, 0.1842, 0.5299], ["Ti", 0.0654, 0.5933, 0.6648], ["O", 0.6348, 0.1084, 0.4597], ["O", 0.7897, 0.2628, 0.4939], ["O", 0.47, 0.54, 0.5013], ["O", 0.1751, 0.1844, 0.7473], ["Ti", 0.4613, 0.4787, 0.7327], ["O", 0.2747, 0.6519, 0.7957], ["O", 0.3632, 0.1162, 0.7899], ["Hf", 0.5811, 0.4259, 0.8385], ["O", 0.8504, 0.0075, 0.5834], ["O", 0.6357, 0.2855, 0.8017], ["Hf", 0.5438, 0.5224, 0.5657], ["O", 0.0254, 0.9933, 0.9034], ["Hf", 0.4723, 0.7504, 0.5009], ["Hf", 0.736, 0.1675, 0.8454], ["O", 0.293, 0.7531, 0.4962], ["O", 0.816, 0.4281, 0.7676], ["O", 0.7587, 0.7635, 0.8934], ["O", 0.0552, 0.7377, 0.6366], ["O", 0.7453, 0.4023, 0.965], ["O", 0.4941, 0.7654, 0.9466], ["O", 0.3133, 0.4255, 0.7482], ["Hf", 0.4039, 0.7035, 0.6559], ["O", 0.9471, 0.4419, 0.5758], ["O", 0.9863, 0.004, 0.5006], ["O", 0.5706, 0.7242, 0.5527], ["O", 0.5933, 0.0586, 0.8376], ["O", 0.9532, 0.265, 0.8728], ["O", 0.7876, 0.9783, 0.9507], ["Hf", 0.2607, 0.2393, 0.8231], ["O", 0.6524, 0.5056, 0.6228], ["O", 0.913, 0.2261, 0.5649], ["O", 0.5769, 0.7417, 0.6501], ["O", 0.4939, 0.7473, 0.847], ["Hf", 0.2448, 0.013, 0.7489], ["O", 0.0318, 0.399, 0.7375], ["Ti", 0.842, 0.3903, 0.5294], ["O", 0.6744, 0.2405, 0.5949], ["Hf", 0.0806, 0.2646, 0.6999], ["O", 0.9405, 0.5446, 0.9443], ["O", 0.256, 0.265, 0.6623], ["O", 0.6149, 0.1253, 0.9857], ["Hf", 0.7277, 0.8648, 0.5594], ["O", 0.9741, 0.2733, 0.9532], ["O", 0.1255, 0.1136, 0.8396], ["Hf", 0.8586, 0.6576, 0.8471], ["Ti", 0.9593, 0.9887, 0.7282], ["O", 0.9334, 0.1504, 0.7188], ["O", 0.5123, 0.1828, 0.649], ["O", 0.3715, 0.8903, 0.7725], ["Hf", 0.079, 0.1651, 0.9046], ["O", 0.7097, 0.3192, 0.8814], ["O", 0.2112, 0.3924, 0.5751], ["O", 0.6025, 0.9869, 0.5766], ["O", 0.1318, 0.1877, 0.5552], ["Hf", 0.2962, 0.445, 0.6314], ["Hf", 0.7348, 0.6568, 0.6486], ["Hf", 0.4378, 0.7212, 0.7863], ["O", 0.5179, 0.5333, 0.7882], ["Hf", 0.6023, 0.344, 0.653], ["O", 0.2649, 0.4794, 0.9468], ["Hf", 0.8258, 0.1649, 0.619], ["Ti", 0.137, 0.8802, 0.6392], ["O", 0.4375, 0.6479, 0.7204], ["O", 0.8619, 0.9468, 0.7793], ["O", 0.4452, 0.3687, 0.5851], ["O", 0.9982, 0.5632, 0.7981], ["O", 0.9382, 0.4639, 0.4879], ["O", 0.1368, 0.1293, 0.4564], ["O", 0.1061, 0.9677, 0.6905]]}, "definitions": "The barrier for holes is the channel's valence edge less the insulator's, and that for electrons is the insulator's conduction edge less the channel's. By our own rule, the glass's valence edge passes over one filled level for every 20 anions, which in oxides usually puts it 0.2 to 0.7 eV under the highest, and with nitrogen can put it further. Its conduction edge passes over up to as many empty levels that are spread over fewer than ten atoms.", "run_times": ["r²SCAN and HSE06 on the channel's crystal in our DFT code (8 atoms): 120 s on 16 vCPUs (Intel Xeon).", "melt, quench and vibrations of the glass with PET-MAD, 6 runs (99 atoms): 1,071 to 1,687 s each on 4 vCPUs (AMD EPYC, Intel Xeon).", "r²SCAN relaxation of the glass in our DFT code, 6 runs (99 atoms): 210 to 593 s each on 16 vCPUs (AMD EPYC).", "levels of the glass in our DFT code, once with HSE06 and twice with dielectric-dependent PBE0, 6 runs (99 atoms): 359 to 707 s each on 16 vCPUs (AMD EPYC, Intel Xeon).", "melt and quench of the insulator on the channel with PET-MAD, 10 runs (215 atoms): 552 to 2,892 s each on 16 vCPUs (AMD EPYC, Intel Xeon).", "r²SCAN relaxation of the stack in our DFT code, 10 runs (215 atoms): 190 to 513 s each on 16 vCPUs (AMD EPYC, Intel Xeon)."]}